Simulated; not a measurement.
{"formula": "Yb6NpO12", "space_group": "R-3", "property": "refractive index and optical absorption", "method": {"name": "r²SCAN by independent particles, moved to HSE06's gap, without excitons, local fields, phonons or spin–orbit coupling", "program": "dft", "known_error": "We have no test on compounds of ytterbium, and in our tests on 54 other crystals with direct gaps over 1.2 eV, it missed the refractive index measured below the gap by 3% on average."}, "notes": ["Spin–orbit coupling, which is left out, splits a partly filled f shell, and may change the gap and this spectrum markedly.", "The onsets share the error of HSE06's gap. We have no test on such magnets, and in our tests on four magnetic dioxides of actinides HSE06 missed the measured gap by 0.3 eV on average.", "The remaining notes are on the crystal's structure and ground state.", "r²SCAN binds trivalent Yb too weakly, by about 0.6 eV for each Yb atom beyond its usual error, and divalent YbCl₂ by 0.4, in our tests against measurement. It also puts Yb's filled 4f levels too high, which narrows the gap of a compound of divalent Yb or closes it.", "A partly filled 5f shell has several states in r²SCAN, and a calculation can end in one that is up to 0.1 eV per atom above the lowest, with another gap and another ranking of the magnetic orders.", "The ground state's moments on neptunium are the spins alone, without the orbital moments that spin–orbit coupling brings. The real moments on neptunium, and their order, may be quite different, or they may vanish.", "r²SCAN puts the filled 5f levels of neptunium too high and the empty ones too low, so the real gap may be much wider than r²SCAN's, as it was by 1.5 to 2 eV in our tests of three dioxides.", "With spin–orbit coupling a gap in r²SCAN is usually too narrow, so it needn't be nearer the real one than the gap without.", "r²SCAN can choose the wrong magnetic order, or give one to a crystal that really has none."], "caution": "Some of these results are doubtful; see the notes after them.", "values": {"refractive_index_at_long_wavelengths": 2.02, "electronic_permittivity": 4.08, "refractive_index_at_589_nm": 2.07, "refractive_index_at_589_nm_by_polarisation": {"across c": 2.09, "along c": 2.03}, "birefringence_at_long_wavelengths": 0.05, "birefringence_at_589_nm": 0.052, "abbe_number": 27, "onset_of_direct_absorption_at_1_per_μm_eV": 3.66, "onset_above_band_gap_eV": 0.02, "onset_of_direct_absorption_at_10_per_μm_eV": 3.86, "direct_absorption_at_589_nm_per_μm": 0, "efficiency_of_an_ideal_solar_cell_0.5_μm_thick_by_direct_absorption_percent": 0.7}, "structure": {"cell": {"a": 9.759, "c": 9.226}, "sites": [["Yb", "18f", 0.0387, 0.2518, 0.6429], ["Np", "3a", 0, 0, 0], ["O", "18f", 0.03, 0.2205, 0.3978], ["O", "18f", 0.0372, 0.1976, 0.886]], "relaxed_in": "r²SCAN", "starting_structure": "a guess, made by putting other elements into another crystal's structure, and relaxing or resizing it with learned potentials"}, "ground_state": {"method": "r²SCAN", "program": "dft", "energy_above_hull_meV_per_atom": 0, "magnetic_order": "ferromagnetic", "kind_of_order_is_decided_in_this_method": false}, "notes_on_the_results": {"notes": ["The shift to HSE06's gap, of 2.96 eV, is probably set by d or f levels. It would then be false for the other transitions, and this spectrum far from the real one.", "Every transition is moved up by 2.96 eV, which makes the least direct gap 3.66 eV, as in HSE06. That is also its band gap, to within 0.02 eV.", "The transition across r²SCAN's least direct gap, at Γ, is weak: its Kane energy 2|p|²/m is 0.04 eV, as a mean over polarisations (0.00 across c and 0.13 along c). No transition at that point up to 3.0 eV higher has a mean Kane energy of 1 eV.", "The polarisations' onsets lie close together: their spread, from where one reaches 1 per μm to where all do, is 0.01 eV.", "Up to 11 eV, the mean ε₂, smoothed by 0.1 eV, has peaks of 1.5 at 4.1 eV, 1.6 at 5.2 eV and 2.5 at 7.0 eV.", "The shift exceeds the gap that it corrects, so the strength of the absorption near the edge is uncertain. Where that absorption is strong, the index is uncertain too, even at long wavelengths. In a magnet one shift for all transitions is crude, and those within an ion's own shell, which colour many such crystals, are missing. With Np, spin–orbit coupling could lower the edge by anything from almost nothing to about 1.2 eV, and no value from this spectrum is corrected for that. If p, d or f levels of Np form a band edge, spin–orbit coupling mixes them, which can brighten a weak or forbidden transition, though not one that parity forbids. r²SCAN misplaces the f levels of Yb and Np, so the transitions from or to them are unreliable.", "The remaining notes are on the crystal's structure and ground state.", "The magnetic order is undecided, since the lowest states are too close to rank with confidence."]}, "run_times": {"this_property": ["HSE06 single point with band energies, 2 runs (19 atoms, 54 k-points, bands at 4 k-points, spin-polarised): 17 to 24 min each on 16 vCPUs (Intel Xeon).", "PBEsol+U single point, 6 runs (19 atoms, 3×3×3 k-mesh, spin-polarised): 65 s to 20 min each on 4 vCPUs (Intel Xeon), summing to 61 min.", "PBEsol+U search for the lowest filling of the orbitals (19 atoms, 3×3×3 k-mesh, spin-polarised, light settings): 3.0 min on 4 vCPUs (Intel Xeon).", "r²SCAN single point with independent-particle optics, 2 runs (19 atoms, 160 k-points, spin-polarised): 90 s (1 k-point for the optics, 67 empty bands) and 7.9 min (98 empty bands, k·p interpolation between the k-points) on 16 vCPUs.", "Together these used 18 vCPU-hours."]}}